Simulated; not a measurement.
{"formula": "SiSe2", "space_group": "I4/mcm", "property": "point defect", "of": {"defect": "As on Se's site"}, "method": {"name": "r²SCAN+rVV10 supercell at one k-point, searched from several starting structures in PBEsol, corrected for its size, and set against HSE06's band edges", "program": "VASP 6.6.1, with our DFT code for the band edges and the permittivity, our DFT code for the search for higher spins, and pydefect 0.10.1 for the correction", "known_error": "Twenty-four acceptors' levels were 0.26 eV from measured ones on average, and mostly too deep; formation energies were 0.5 eV off for Schottky and Frenkel pairs, nearly all in halides, and a like calculation of neutral oxygen vacancies was 0.8 eV off."}, "notes": ["Charges from +1 to −1 were calculated, in a supercell of 48 atoms whose images lie 11.8 Å apart. There, at one mean-value k-point, away from Γ, VASP relaxed ten defect structures with PBEsol, and then, with r²SCAN+rVV10, the best at each charge that the defect held. A relaxation stops, often at its first step in the second functional, once it is predicted to gain under 4 meV more in the first or 8 meV in the second, and that gain is counted. One that runs out of steps may have up to 50 meV left. The size correction (after Kumagai and Oba) uses a static permittivity of 4.2 to 9.0 by axis.", "The remaining notes are on the crystal's structure and ground state.", "The gap in r²SCAN+rVV10 is typically 20 to 30% too narrow, by our tests."], "caution": "Some of these results are doubtful; see the notes after them.", "structure": {"cell": {"a": 7.822, "c": 5.91}, "sites": [["Si", "4b", 0, 0.5, 0.25], ["Se", "8h", 0.1573, 0.6573, 0]], "relaxed_in": "r²SCAN+rVV10", "starting_structure": "a calculated one from the Materials Project"}, "values": {"host_band_gap_eV": 2.5, "stable_charges": [0, -1], "further_charges_may_be_stable": true, "transition_levels": [{"charges": "0/-1", "above_valence_band_eV": 1.56, "below_conduction_band_eV": 0.94}], "formation_energy_with_fermi_level_at_valence_band_top_eV": {"0": 1.12, "-1": 2.69}, "formation_energy_with_fermi_level_in_mid_gap_eV": 1.12, "growth_for_these_energies": {"favours_the_defect": "most", "chemical_potentials_from_elements_at_0_K_eV": {"As": -0.23, "Se": -0.71}, "in_equilibrium_with": ["solid SiAsSe (structure by analogy)"]}, "unpaired_electrons": {"0": 1, "-1": 0}, "capture_of_a_carrier": {"charge_before": -1, "captures": "hole", "zero_phonon_line_eV": 1.56, "relaxation_energy_eV": 0.3, "mean_phonon_energy_meV": 45, "huang_rhys_factor": null, "classical_barrier_to_nonradiative_capture_eV": null, "emission_peak_if_radiative_eV": 1.27, "emission_width_at_300_K_eV": 0.33}}, "ground_state": {"method": "r²SCAN+rVV10", "program": "our DFT code", "energy_above_hull_meV_per_atom": 30, "magnetic_order": "none"}, "notes_on_the_results": {"notes": ["Aligned by the mean electrostatic potential, HSE06's valence-band top lies 0.35 eV below r²SCAN+rVV10's, and its conduction-band bottom 0.25 eV above r²SCAN+rVV10's, whose gap is 1.90 eV with the supercell's settings. Unless it is said below, a deep level stays put while those edges move, so its depth changes by that edge's shift.", "It isn't known whether the defect can turn positive.", "At a charge of −1, it has 2 Si at 2.29 Å, where Se had 2 Si at 2.28 Å, and lies 0.4 Å off the site. At a charge of 0, with one unpaired electron and 66% of the atoms' spin on one As, it has 2 Si at 2.35 Å, where Se had 2 Si at 2.28 Å.", "Where a closed shell's last filled and first empty orbitals lay close in energy and were at least partly localised, our DFT code relaxed it in r²SCAN+rVV10 both without spin and as a triplet. For the charge of +1, where they lay 0.19 eV apart, the triplet puts a hole into the valence band, and so isn't counted as a state of the defect; its total energy is 0.04 eV lower than the closed shell's. With the true, wider gap the defect might hold such a triplet, so the spin at +1 is unsure in r²SCAN+rVV10. No state with opposed spins and no net moment was sought.", "At a charge of −1 the defect can capture a hole from the valence-band top, which frees 1.56 eV. The atoms then move, by 4.3 amu^½ Å in mass-weighted distance, and give 0.30 eV to phonons, so the emission peaks at 1.27 eV. Of that relaxation, 0.08 eV is the correction for the cell's size, mostly for the ions' polarisation beyond it. The motion and its forces are only those within the cell. By the forces that set off that motion, the phonons' mean energy is 45 meV. That makes the band 0.27 eV wide at half its height in the cold, and 0.33 eV at 300 K. The classical barrier to capture and the Huang–Rhys factor are too sensitive to the small forces that were left on the initial structure to be given. Any error in HSE06's gap passes into these energies. Stiff modes rule the phonons' mean energy, and far softer ones the atoms' motion, so a Huang–Rhys factor made from that energy couldn't be trusted. In our tests in GaN, this method's emission peaks were 0.15 to 0.9 eV too low.", "This method gives each carrier all of its band edge's move from r²SCAN to HSE06, or none of it, though a carrier may really take a part. Carriers that several atoms near the defect share are given none, which may leave the calculated state too low at a charge of +1. So the energy at a charge of +1 turns on that, and isn't settled.", "Only the nearest neighbours are listed, so longer bonds may be left out. HSE06 often makes so wide a gap too narrow, by a few tenths of an eV or, in the widest, by over 2 eV, so levels may lie further from one edge or both than is given, and one just inside the true gap may be missed. The edges' error also passes into the formation energies of charged states, and of those with a shallow or localised carrier.", "With two or more holes, this defect may have a lower structure than the search found, since the atoms around it can then bond or move in more ways than were tried. So the values that this is likeliest to change aren't given, and the others are for the structures that were found.", "The remaining notes are on the crystal's structure and ground state.", "The crystal lies 30 meV per atom above another structure of this formula, one built by analogy with a form of SiS₂, in space group P2_1/c, whose strongest bonds, judged by their lengths, form layers."]}, "run_times": {"this_property": ["Our DFT code, r²SCAN single point, 2 runs (6 atoms): 5 s (45 k-points) and 7 s (256 k-points) on 4 vCPUs (AMD EPYC).", "Our DFT code, r²SCAN single point with band energies, 3 runs (6 atoms, 45 k-points): from 5 s (bands at 25 k-points) to 10 s (bands at 60 k-points) on 4 vCPUs (AMD EPYC), summing to 22 s.", "Our DFT code, HSE06 single point with band energies (6 atoms, 45 k-points, bands at 3 k-points): 19 s on 16 vCPUs (Intel Xeon).", "Our DFT code, r²SCAN single point with band energies (6 atoms, 5×5×5 k-mesh, bands at 4 k-points): 5 s on 4 vCPUs (Intel Xeon).", "Our DFT code, r²SCAN DFPT Γ-point phonons, permittivity and Born charges with their ground state (6 atoms, 96 k-points, further k-points of its own for the field's response): 21 s on 16 vCPUs (Intel Xeon).", "pydefect, finite-size charge corrections, 10 runs: 2 to 3 s each on 4 vCPUs (Intel Xeon), summing to 27 s.", "Our DFT code, r²SCAN+rVV10 relaxation of a supercell's atoms, to compare its spins, 2 runs (48 atoms, 1 k-point): 2.7 min (2 steps) and 9.7 min (spin-polarised, 5 steps) on 4 vCPUs (Intel Xeon).", "Its runs, timed or not, include those on the perfect crystal, and any on an element, but not those behind its hull of competing phases."]}}